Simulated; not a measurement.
{"title": "Selective deposition: binding and first reactions of Ru(tmm)(CO)₃ [tricarbonyl(trimethylenemethane)ruthenium] on chlorinated monoclinic HfO₂(-111), with 2.3 terminal Cl and 6.9 bridging Cl per nm²", "notation": "A star marks what is bound to the surface. tmm is trimethylenemethane and CO is carbonyl.", "series": [{"series": "Selective deposition: Ru(tmm)(CO)₃ [tricarbonyl(trimethylenemethane)ruthenium] on each surface", "what_changes": "the surface"}, {"series": "Selective deposition: each precursor on chlorinated monoclinic HfO₂(-111), with 2.3 terminal Cl and 6.9 bridging Cl per nm²", "what_changes": "the precursor"}], "method": {"slab": "The slab was cut from the bulk crystal, with 3 trilayers, of which the lowest is held. Some of the top layer's O were each exchanged for two Cl, at places that were sought with the learned potential PET-MAD and ranked in r²SCAN+rVV10. Its back has the same ending, which is held too. For this record DFT relaxed all but the 42 held atoms of the slab's 120 (Hf₃₆O₆₀Cl₂₄), in a periodic cell of 11.87 by 12.09 Å at 114° (1.31 nm²) that is 32.5 Å high.", "dft": "Plane-wave PAW DFT, with a cutoff of 540 eV (around which the plane waves fade out), the Γ point alone, Gaussian smearing of 0.01 eV and a dipole correction. Each gas is one molecule in a box, at the same cutoff. Structures were converged on r²SCAN+rVV10's own forces, to 0.03 eV/Å unless a doubt says otherwise, by our optimiser, in which a learned potential only chooses the next point. Each energy is then a single point with a search for lower electronic states, magnetic ones included. The values in HSE06-D3(BJ), optB88-vdW, rev-vdW-DF2 and ωB97M-V are such single points on r²SCAN+rVV10's structures, and not those methods' own minima or saddles. ωB97M-V was run only where r²SCAN+rVV10 gives the slab a gap of over 1.2 eV in all the states concerned.", "search_for_poses": "Poses of the whole molecule were proposed by the learned potential PET-MAD-S 1.6.0 and another learned potential, from 240 starts and by brief heating. DFT relaxed 7 of the lowest. The bound state is the lowest that stayed whole, of those and of the reactions' own starts, and a lower one may exist.", "search_for_reactions": "The sorts of reaction were chosen by rule, from the molecule's groups and the face's sites. Each was searched with the potential PET-MAD (PET-MAD-S 1.6, learned from r²SCAN without spin), with D3(BJ) added, from many docked starts at a few sites of each kind and from the lowest poses, by climbing from half-made bonds and by driving them. A second search with a learned potential proposed further paths. DFT followed the likeliest paths of the likeliest sorts, going by their tops and by how firmly their products are held. A product is its own path's, and a lower one may lie at another site. A saddle has a negative curvature in DFT, and was followed down on both sides. No barrier was searched for between the gas, the bound state and a path's own start. A lower path, or another reaction altogether, may exist.", "warnings": "The optimiser's points go through the program's interface for dynamics, which can warn of a trajectory's energy whenever the search jumps to an unrelated structure. A real change of electronic state at a given structure shows against its single point, and is then listed as a doubt.", "states": "All of these are r²SCAN+rVV10's, unless a key names another method. An atom's number is its place in the cell, and a bonded neighbour is any atom within about 1.3 times the sum of the covalent radii, which at a saddle can be a mere contact. Energies count from the surface before the step, with any arriving gas far away. An imaginary wavenumber is from DFT's curvature along a direction that the optimiser's model gave, so its size is a lower limit. A slab's gap and edges are those of the whole thin slab at its k-points, surface states and underside included, so they aren't the material's own. Where a molecule has no bound empty level, its LUMO is a state of its box. The dipole is the whole cell's, and is positive where its positive end is on top. Lists of vibrations hold the other atoms still, and so can give a smaller imaginary one. Positions are those of the molecule and the atoms that hold it, with the vacuum along +z."}, "known_errors": ["This method's transition states missed our check against measurements: r²SCAN+rVV10 put 18 of 19, mostly of small molecules on silicon and metals, lower against the gas than experiments do, and was off by 0.38 eV on average (76% of their mean size, or 3.7 decades in a rate at 250 °C), and rev-vdW-DF2 by 0.30 eV (59%). A second check judged r²SCAN+rVV10's mean errors by pass marks that we fixed beforehand. Its measurements are mostly of small molecules, and its desorptions mostly of weakly bound ones, near 200 K. The 55 free-energy barriers to desorption from metals were 22% off, mostly too high, which passes, but is no better than guessing one value for all (rev-vdW-DF2 was 30% off, mostly too low, and misses). Without Au and Ag r²SCAN+rVV10's error is 32%, which would miss. The 31 on bare oxides and graphite were 18% off, which passes (rev-vdW-DF2 was 29% off, and misses). The 20 prefactors of desorption were 1.5 decades off, mostly too high, which only just passes, but is no better than guessing one value for all. The 16 free-energy barriers to a first reaction on metals were 26% off, mostly too low, which misses (rev-vdW-DF2 was 26% off, mostly too low, and misses). The 14 free-energy barriers to a layer's decomposition on metals were 51% off, mostly too high, which misses, and is no better than guessing one value for all (rev-vdW-DF2 was 50% off, and misses). The worst was four times too high, in a perfect layer that left its fragments no free site, and 3 more layers gave no value. The 10 chances that a precursor reacts at a collision were 4.2 decades off, too high in 8, which misses, and is no better than guessing one value for all (rev-vdW-DF2 was 4.0 decades off, too high in 8, and misses). About half of those references are our estimates from the dose that saturates a face, whereas the calculation is for its best site. The 12 chances that H₂ or CH₄ reacts at a collision with a metal were 1.6 decades off, too high in 12, which passes (rev-vdW-DF2 was 1.0 decades off, too high in 10, and passes). The 43 full layers' densities were 27% off, which misses. On metals the outcome was right for 42 of 43 molecules that react on heating, and 18 of 27 that leave whole, which misses. Another 5 of its slowest cases hadn't ended. No rate was checked for a precursor of Mo, Ru or Hf, on a native oxide, or for any precursor on a layer.", "In r²SCAN+rVV10, 39 bound states moved by 0.02 eV on average (1% of the binding), and by 0.2 eV at most. The tops of 34 fastest reactions moved by 0.11 eV (11% of the barrier): four were lower by 0.1 to 0.5 eV, and three were higher, the worst by 0.8 and 1.2 eV. Once a slower reaction's top fell by 0.5 eV, which made it the fastest. Both searches share their potentials and their rules for sites, so they can miss the same path.", "Outside the rates, energies are electronic ones, extrapolated to no smearing, with no zero-point, thermal or entropy terms and no spin–orbit coupling. They hold for this slab and coverage, and the slab's size wasn't varied for this case.", "The face is one ideal slab, without steps, defects or impurities other than any that its description names, and it carries one such molecule in each cell.", "These are calculated steps on ideal slabs, and no forecast of whether or where a film grows, even where the methods agree. A rule that we built on such steps called 22 of 50 published cases of selective deposition rightly (44%), where always saying “no selectivity” gets 25."], "doubts": ["Its Cl are crowded, as close as about 3 Å, so taking one off also releases strain."], "binding": {"value": {"quantity": "adsorption energy, which is negative where it binds. With its sign turned it's the barrier to desorption, if none lies in the way of adsorption", "eV": {"r²SCAN+rVV10": -0.51, "HSE06-D3(BJ)": -0.62, "optB88-vdW": -0.62, "rev-vdW-DF2": -0.43, "ωB97M-V": -0.58}, "agreement": "The slab's 5 methods with dispersion agree on the sign, and span 0.19 eV, or 37% of r²SCAN+rVV10's value."}, "relaxed_poses_above_the_lowest_in_r²SCAN+rVV10_eV": "0.00, 0.00, 0.00, 0.05, 0.05, 0.05, 0.10. These are the relaxations' own energies, before any search for a lower magnetic state.", "held_by": "no bond or hydrogen bond, going by distances", "shortest_distances_Å": {"its H to the face's Cl": 2.83}, "states": {"the surface alone": {"bonded_neighbours_Å": {"Cl115": "Hf106 2.56, Hf94 2.70"}, "bader_charges_e": {"Cl115": -0.66}, "gap_eV": {"r²SCAN+rVV10": 3.65, "HSE06-D3(BJ)": 4.64}, "band_edges_from_the_vacuum_eV": {"r²SCAN+rVV10": {"highest_filled": -7.85, "lowest_empty": -4.2}, "HSE06-D3(BJ)": {"highest_filled": -8.45, "lowest_empty": -3.81}}, "dipole_e_Å": -0.02}, "the free molecule": {"bonded_neighbours_Å": {"Ru121": "C134 1.91, C132 1.91, C136 1.91, C123 2.08, C122 2.24, C125 2.24, C124 2.24", "H126": "C122 1.08", "O135": "C134 1.14"}, "bader_charges_e": {"Ru121": 0.9, "H126": 0.03, "O135": -1.19}, "homo_lumo_gap_eV": {"r²SCAN+rVV10": 5.03, "HSE06-D3(BJ)": 5.85}}, "the bound molecule": {"bonded_neighbours_Å": {"Cl115": "Hf106 2.56, Hf94 2.67", "Ru121": "C134 1.91, C136 1.91, C132 1.91, C123 2.08, C124 2.24, C125 2.24, C122 2.25", "H126": "C122 1.08", "O135": "C134 1.15"}, "bader_charges_e": {"Cl115": -0.66, "Ru121": 0.9, "H126": 0.03, "O135": -1.21, "sum over the atoms from the gas": -0.01}, "gap_eV": {"r²SCAN+rVV10": 2.65, "HSE06-D3(BJ)": 3.41}, "dipole_e_Å": 0.11}}, "vibrations": {"method": "r²SCAN+rVV10, harmonic, with imaginary wavenumbers written as negative", "moving_atoms": "C7H6O3Ru", "zero_point_energy_less_the_reactants_eV": 0.01, "wavenumbers_per_cm": [3223, 3221, 3219, 3129, 3126, 3123, 2106, 2045, 2022, 1507, 1494, 1493, 1372, 1368, 1049, 1047, 991, 969, 930, 903, 902, 826, 823, 794, 766, 569, 556, 554, 488, 484, 475, 471, 469, 441, 435, 430, 391, 351, 346, 116, 108, 99, 93, 89, 83, 50, 43, 34, 28, 16, 8]}, "positions_Å": "Hf94 -3.48 9.38 14.57; Hf106 -0.69 10.80 15.14; Cl115 -2.64 10.62 16.78; Ru121 -2.97 12.40 20.75; C122 -4.40 10.93 19.81; C123 -4.34 10.91 21.24; C124 -4.88 12.07 21.88; C125 -3.12 10.42 21.79; H126 -3.91 10.14 19.27; H127 -5.25 11.39 19.32; H128 -4.76 12.17 22.96; H129 -5.74 12.56 21.45; H130 -2.96 10.48 22.86; H131 -2.60 9.62 21.27; C132 -3.56 13.98 19.84; O133 -3.96 14.94 19.35; C134 -1.44 12.01 19.67; O135 -0.53 11.72 19.04; C136 -2.03 13.31 22.14; O137 -1.49 13.84 23.00"}, "reactions": [{"sort": "loss of its CO to the gas", "equation": "Ru(tmm)(CO)₃ → Ru(tmm)(CO)₂* + CO", "reacting_bonds": {"where_the_path's_search_began": "at a Cl atom bonded to one Hf", "bonds_to_form": ["Ru121–Cl119"], "bonds_to_break": ["Ru121–C132"]}, "outcome": "Two saddles were found on the path.", "values": [{"quantity": "barrier, from the bound molecule to the highest saddle", "eV": {"r²SCAN+rVV10": 1.9, "HSE06-D3(BJ)": 1.96, "optB88-vdW": 1.78, "rev-vdW-DF2": 1.85}, "agreement": "The slab's 4 methods with dispersion span 0.18 eV, or 9% of r²SCAN+rVV10's value."}, {"quantity": "energy of the highest saddle, from the reactants apart", "eV": {"r²SCAN+rVV10": 1.39, "HSE06-D3(BJ)": 1.35, "optB88-vdW": 1.15, "rev-vdW-DF2": 1.42}, "agreement": "The slab's 4 methods with dispersion agree on the sign, and span 0.27 eV, or 19% of r²SCAN+rVV10's value."}, {"quantity": "reaction energy with all the products on the surface, from the reactants apart", "eV": {"r²SCAN+rVV10": 0.97, "HSE06-D3(BJ)": 0.7, "optB88-vdW": 0.73, "rev-vdW-DF2": 1.0}, "agreement": "The slab's 4 methods with dispersion agree on the sign, and span 0.30 eV, or 31% of r²SCAN+rVV10's value."}, {"quantity": "reaction energy with the by-product in the gas, from the reactants apart", "eV": {"r²SCAN+rVV10": 1.17, "HSE06-D3(BJ)": 0.95, "optB88-vdW": 0.99, "rev-vdW-DF2": 1.2}, "agreement": "The slab's 4 methods with dispersion agree on the sign, and span 0.25 eV, or 21% of r²SCAN+rVV10's value."}, {"quantity": "desorption energy of the by-product, which includes the surface's relaxation afterwards, with no barrier searched for", "eV": {"r²SCAN+rVV10": 0.2, "HSE06-D3(BJ)": 0.25, "optB88-vdW": 0.26, "rev-vdW-DF2": 0.19}, "agreement": "The slab's 4 methods with dispersion agree on the sign, and span 0.07 eV, or 35% of r²SCAN+rVV10's value."}], "notes": ["Where two minima follow each other on the path, the saddle between them wasn't located. They can differ in conformation or in bonding."], "states": [{"state": "the path's start", "is": "a minimum", "energy_eV": -0.45, "lengths_Å": {"Ru121–Cl119": 4.4, "Ru121–C132": 1.91}, "bonded_neighbours_Å": {"Cl119": "Hf102 2.42", "Ru121": "C136 1.91, C134 1.91, C132 1.91, C123 2.08, C125 2.24, C124 2.24, C122 2.25", "C132": "O133 1.14, Ru121 1.91"}, "bader_charges_e": {"Cl119": -0.67, "Ru121": 0.9, "C132": 1.01, "sum over the atoms from the gas": -0.01}, "gap_eV": {"r²SCAN+rVV10": 2.65, "HSE06-D3(BJ)": 3.42}, "dipole_e_Å": 0.08}, {"state": "saddle 1", "is": "a saddle", "energy_eV": 1.37, "lengths_Å": {"Ru121–Cl119": 3.32, "Ru121–C132": 2.08}, "angles_deg": {"C132–Ru121–Cl119": 77}, "imaginary_wavenumber_per_cm": 161, "bonded_neighbours_Å": {"Cl119": "Hf102 2.45", "Ru121": "C134 1.84, C136 1.90, C132 2.08, C125 2.13, C122 2.22, C123 2.30", "C132": "O133 1.14, Ru121 2.08"}, "bader_charges_e": {"Cl119": -0.68, "Ru121": 0.85, "C132": 1.03}, "gap_eV": {"r²SCAN+rVV10": 1.12, "HSE06-D3(BJ)": 1.78}, "dipole_e_Å": 0.09, "other_bonds_since_the_reactants": "Ru121–C124 parted"}, {"state": "intermediate 1", "is": "a minimum", "energy_eV": 1.0, "lengths_Å": {"Ru121–Cl119": 2.66, "Ru121–C132": 1.96}, "other_bonds_since_the_reactants": "Ru121–C123 and Ru121–C124 parted"}, {"state": "intermediate 2", "is": "a minimum", "energy_eV": -0.45, "lengths_Å": {"Ru121–Cl119": 4.36, "Ru121–C132": 1.91}}, {"state": "saddle 2", "is": "a saddle", "energy_eV": 1.39, "lengths_Å": {"Ru121–Cl119": 3.03, "Ru121–C132": 2.89}, "angles_deg": {"C132–Ru121–Cl119": 66}, "imaginary_wavenumber_per_cm": 104, "bonded_neighbours_Å": {"Cl119": "Hf102 2.44", "Ru121": "C134 1.88, C136 1.89, C123 2.07, C125 2.13, C122 2.26, C124 2.28", "C132": "O133 1.13"}, "bader_charges_e": {"Cl119": -0.67, "Ru121": 0.85, "C132": 1.15}, "gap_eV": {"r²SCAN+rVV10": 1.54, "HSE06-D3(BJ)": 2.39}, "dipole_e_Å": -0.15}, {"state": "the path's end", "is": "a minimum", "energy_eV": 0.97, "lengths_Å": {"Ru121–Cl119": 2.54, "Ru121–C132": 5.73}, "bonded_neighbours_Å": {"Cl119": "Hf102 2.49, Ru121 2.54", "Ru121": "C134 1.88, C136 1.89, C123 2.07, C125 2.15, C122 2.26, C124 2.26, Cl119 2.54", "C132": "O133 1.12"}, "bader_charges_e": {"Cl119": -0.67, "Ru121": 0.85, "C132": 1.2}, "gap_eV": {"r²SCAN+rVV10": 1.55, "HSE06-D3(BJ)": 2.41}, "dipole_e_Å": -0.23}, {"state": "the surface after the step", "is": "a minimum", "lengths_Å": {"Ru121–Cl119": 2.54}, "bonded_neighbours_Å": {"Cl119": "Hf102 2.48, Ru121 2.54", "Ru121": "C134 1.88, C136 1.89, C123 2.07, C125 2.15, C122 2.26, C124 2.26, Cl119 2.54"}, "bader_charges_e": {"Cl119": -0.67, "Ru121": 0.85}, "gap_eV": {"r²SCAN+rVV10": 1.5, "HSE06-D3(BJ)": 2.36}, "band_edges_from_the_vacuum_eV": {"r²SCAN+rVV10": {"highest_filled": -6.03, "lowest_empty": -4.53}, "HSE06-D3(BJ)": {"highest_filled": -6.55, "lowest_empty": -4.18}}, "dipole_e_Å": -0.26}, {"state": "the leaving gas", "is": "a molecule of CO", "bonded_neighbours_Å": {"C132": "O133 1.13"}, "bader_charges_e": {"C132": 1.21}, "homo_lumo_gap_eV": {"r²SCAN+rVV10": 7.82, "HSE06-D3(BJ)": 9.19}}], "vibrations_at_its_top": {"method": "r²SCAN+rVV10, harmonic, with imaginary wavenumbers written as negative", "moving_atoms": "C7H6O3Ru", "zero_point_energy_less_the_reactants_eV": -0.06, "wavenumbers_per_cm": [3216, 3212, 3210, 3119, 3116, 3114, 2129, 2050, 1999, 1503, 1499, 1484, 1380, 1357, 1055, 1045, 1014, 972, 958, 893, 850, 841, 796, 767, 734, 584, 560, 514, 504, 490, 474, 467, 436, 416, 339, 296, 232, 149, 111, 109, 102, 86, 74, 64, 55, 52, 34, 26, 19, 11, -111]}, "positions_Å": {"saddle 2": "Hf102 -1.10 7.04 14.97; Cl119 -1.86 7.36 17.27; Ru121 -1.37 6.61 20.16; C122 -0.77 4.55 19.44; C123 -1.36 4.62 20.74; C124 -2.75 4.91 20.81; C125 -0.56 5.37 21.69; H126 0.30 4.40 19.36; H127 -1.38 4.19 18.62; H128 -3.20 5.06 21.78; H129 -3.40 4.56 20.02; H130 -0.97 5.55 22.67; H131 0.52 5.27 21.64; C132 -4.11 7.27 19.55; O133 -5.02 7.37 20.22; C134 0.24 7.48 19.71; O135 1.28 7.93 19.52; C136 -1.94 7.97 21.34; O137 -2.21 8.74 22.15", "the surface after the step": "Hf102 -1.09 7.04 14.94; Cl119 -1.98 7.33 17.24; Ru121 -1.11 7.12 19.62; C122 -0.80 4.89 19.57; C123 -1.62 5.38 20.62; C124 -2.90 5.89 20.25; C125 -0.91 6.22 21.56; H126 0.21 4.56 19.79; H127 -1.28 4.40 18.73; H128 -3.51 6.36 21.01; H129 -3.42 5.45 19.41; H130 -1.48 6.71 22.34; H131 0.10 5.95 21.83; C134 0.68 7.68 19.50; O135 1.79 7.99 19.57; C136 -1.74 8.82 20.16; O137 -2.13 9.83 20.56"}}], "rates": {"about": "Rates are by transition-state theory, from each named method's energies on r²SCAN+rVV10's structures, with a value for each temperature. The spread is the range of the methods' logarithms. rev-vdW-DF2 and optB88-vdW are close kin, so their agreement shows little. Gases are ideal, with their translation, rigid rotation, symmetry number and spin. Calculated vibrations are r²SCAN+rVV10's harmonic ones, of the whole molecule and of the surface's light atoms that it engages. A small imaginary one counts as real, and any under 50 cm⁻¹ is raised to that. Every site is taken to cover 0.2 nm², to match the calculated one, to ignore its neighbours and to trap each molecule that strikes it while it's empty. Desorption follows from that by detailed balance. “At once” marks a constant over kT/h, about 10¹³ s⁻¹, where this theory fails and no spread is given. A reaction's rate is how fast an unreacted site is converted for good, if that were its only reaction. A product can fall back until its by-product leaves, or until a further step uses it up, which is assumed to take a second. Only the time that a site spends unreacted is counted, so a rate can exceed that step's. The rate includes the wait for a molecule, so it can't exceed the collisions, and methods that all reach that limit may still differ on the barrier. Tunnelling, other conformers and a weakly bound molecule's free gliding are left out, so the spread isn't the whole error. These are single steps on an ideal face, and not rates of growth.", "celsius": [150, 250, 350, 450], "gas_pressure_Pa": 10, "log10_collisions_with_a_site_per_second": [4.2, 4.2, 4.1, 4.1], "the_whole_molecule": {"vibrations": "calculated", "entropy_of_adsorption_J_per_mol_K_at_250_C_and_1_bar": -172, "desorption": {"log10_rate_constant_per_second": {"r²SCAN+rVV10": [12.1, "at once", "at once", "at once"], "rev-vdW-DF2": ["at once", "at once", "at once", "at once"], "optB88-vdW": [10.8, 12.0, 12.8, "at once"], "HSE06-D3(BJ)": [10.8, 12.0, 12.8, "at once"], "ωB97M-V": [11.4, 12.5, "at once", "at once"]}}, "log10_share_of_sites_taken_if_it_did_not_react": {"r²SCAN+rVV10": [-7.9, -8.9, -9.5, -10.0], "rev-vdW-DF2": [-8.8, -9.6, -10.2, -10.5], "optB88-vdW": [-6.6, -7.8, -8.6, -9.2], "HSE06-D3(BJ)": [-6.6, -7.9, -8.7, -9.2], "ωB97M-V": [-7.2, -8.3, -9.0, -9.5], "spread": [2.2, 1.8, 1.6, 1.3]}}, "reactions": [{"equation": "Ru(tmm)(CO)₃ → Ru(tmm)(CO)₂* + CO", "vibrations": "calculated", "over_its_transition_state_from_the_bound_molecule": {"log10_prefactor_per_second_at_250_C": 14.1, "arrhenius_activation_energy_eV_at_250_C": {"r²SCAN+rVV10": 1.88, "rev-vdW-DF2": 1.83, "optB88-vdW": 1.75, "HSE06-D3(BJ)": 1.94}, "log10_rate_constant_per_second": {"r²SCAN+rVV10": [-8.3, -4.0, -1.1, 1.0], "rev-vdW-DF2": [-7.7, -3.5, -0.7, 1.3], "optB88-vdW": [-6.8, -2.8, -0.1, 1.9], "HSE06-D3(BJ)": [-9.1, -4.6, -1.6, 0.5], "spread": [2.3, 1.8, 1.5, 1.4]}}, "log10_reverse_rate_constant_per_second": {"r²SCAN+rVV10": [6.9, 7.8, 8.5, 9.0], "rev-vdW-DF2": [7.0, 7.9, 8.6, 9.0], "optB88-vdW": [6.9, 7.9, 8.5, 9.0], "HSE06-D3(BJ)": [4.2, 5.7, 6.7, 7.4], "spread": [2.8, 2.2, 1.9, 1.6]}, "desorption_of_its_by_product": {"log10_prefactor_per_second_at_250_C": 13.9, "arrhenius_activation_energy_eV_at_250_C": {"r²SCAN+rVV10": 0.11, "rev-vdW-DF2": 0.1, "optB88-vdW": 0.17, "HSE06-D3(BJ)": 0.16}, "log10_rate_constant_per_second": {"r²SCAN+rVV10": [12.5, 12.8, 13.0, 13.1], "rev-vdW-DF2": [12.6, 12.9, 13.0, 13.1], "optB88-vdW": [11.9, 12.3, 12.5, 12.7], "HSE06-D3(BJ)": [12.0, 12.4, 12.6, 12.7], "spread": [0.7, 0.6, 0.5, 0.4]}}, "log10_chance_that_a_colliding_molecule_reacts_before_it_leaves": {"r²SCAN+rVV10": [-20.4, -17.1, -14.8, -13.1], "rev-vdW-DF2": [-20.8, -17.4, -15.0, -13.3], "optB88-vdW": [-17.6, -14.8, -12.9, -11.5], "HSE06-D3(BJ)": [-19.9, -16.7, -14.4, -12.8], "spread": [3.2, 2.6, 2.1, 1.8]}, "log10_rate_per_site_per_second": {"r²SCAN+rVV10": [-16.2, -12.9, -10.7, -9.0], "rev-vdW-DF2": [-16.5, -13.2, -10.9, -9.2], "optB88-vdW": [-13.4, -10.6, -8.7, -7.3], "HSE06-D3(BJ)": [-15.7, -12.5, -10.3, -8.7], "spread": [3.1, 2.6, 2.2, 1.9]}}]}, "run_times": ["placing of the adsorbate's starts, by geometry alone: 5 s on 4 vCPUs (AMD EPYC).", "relaxations with a learned potential, and not DFT, 2 runs (137 atoms): 3 to 57 s each on one shared H100.", "anneals by molecular dynamics, and relaxations with a learned potential, and not DFT, 3 runs (135 to 137 atoms): 20 to 63 s each on one shared H100.", "search for poses with the learned potential PET-MAD-S 1.6.0 and D3 (137 atoms): 1,365 s on 16 vCPUs (Intel Xeon).", "r²SCAN+rVV10 relaxation, with the learned potential PET-MAD choosing the steps, 14 runs (120 to 137 atoms): 68 to 547 s each on 16 vCPUs (AMD EPYC, Intel Xeon).", "r²SCAN+rVV10 single point, with a search for lower electronic states, 23 runs (120 to 137 atoms): 175 to 1,041 s each on 16 vCPUs (AMD EPYC, Intel Xeon).", "r²SCAN+rVV10 relaxation of a molecule in the DFT code, with the learned potential PET-MAD choosing the steps, 3 runs (2 to 17 atoms): 19 to 78 s each on 8 vCPUs (AMD EPYC, Intel Xeon).", "r²SCAN+rVV10 single point of a molecule in the DFT code, with a search for lower electronic states, 3 runs (2 to 17 atoms): 20 to 87 s each on 8 vCPUs (AMD EPYC, Intel Xeon).", "search for the step's paths with the learned potential PET-MAD and D3(BJ) (137 atoms): 3,553 s on 16 vCPUs (Intel Xeon).", "first guesses at the step's saddles with the learned potential PET-MAD and D3(BJ) (137 atoms): 343 s on 16 vCPUs (Intel Xeon).", "searches for saddles and their ends with a learned potential, and not DFT, 3 runs (137 atoms): 72 to 213 s each on one shared H100.", "turning groups about their bonds, with no energies: 3 s on 4 vCPUs (Intel Xeon).", "checks of the proposed structures with the learned potential PET-MAD and D3(BJ) (137 atoms): 300 s on 8 vCPUs (Intel Xeon).", "r²SCAN+rVV10 search for saddles and their ends in the DFT code, with the learned potential PET-MAD choosing the steps, 2 runs (137 atoms): 8,319 to 10,923 s each on 32 vCPUs (Intel Xeon).", "r²SCAN+rVV10 search for saddles and their ends in the DFT code, with the learned potential PET-MAD choosing the steps, 4 runs (137 atoms): 1,662 to 5,059 s each on 16 vCPUs (AMD EPYC, Intel Xeon).", "rev-vdW-DF2 single point of a molecule in the DFT code, with a search for lower electronic states, 3 runs (2 to 17 atoms): 19 to 36 s each on 8 vCPUs (AMD EPYC, Intel Xeon).", "optB88-vdW single point of a molecule in the DFT code, with a search for lower electronic states, 3 runs (2 to 17 atoms): 20 to 41 s each on 8 vCPUs (AMD EPYC, Intel Xeon).", "HSE06-D3(BJ) single point of a molecule in the DFT code, with a search for lower electronic states (17 atoms): 16 s on one H200.", "HSE06-D3(BJ) single point of a molecule in the DFT code, with a search for lower electronic states, 2 runs (2 atoms): 21 to 24 s each on 8 vCPUs (AMD EPYC, Intel Xeon).", "rev-vdW-DF2 single point, with a search for lower electronic states, 3 runs (120 to 137 atoms): 82 to 385 s each on 16 vCPUs (AMD EPYC, Intel Xeon).", "optB88-vdW single point, with a search for lower electronic states, 3 runs (120 to 137 atoms): 162 to 361 s each on 16 vCPUs (Intel Xeon).", "HSE06-D3(BJ) single point, with a search for lower electronic states, 3 runs (120 to 137 atoms): 609 to 2,467 s each on 16 vCPUs (AMD EPYC, Intel Xeon).", "rev-vdW-DF2 single points on 5 structures in the DFT code, with a search for lower electronic states (137 atoms): 1,755 s on 16 vCPUs (Intel Xeon).", "optB88-vdW single points on 5 structures in the DFT code, with a search for lower electronic states (137 atoms): 801 s on 16 vCPUs (Intel Xeon).", "HSE06-D3(BJ) single points on 5 structures in the DFT code, with a search for lower electronic states (137 atoms): 4,759 s on 16 vCPUs (AMD EPYC).", "ωB97M-V single point, with a search for lower electronic states, 3 runs (120 to 137 atoms): 2,645 to 7,100 s each on 16 vCPUs (AMD EPYC, Intel Xeon).", "rev-vdW-DF2 single points on 7 structures in the DFT code, with a search for lower electronic states (137 atoms): 1,727 s on 16 vCPUs (Intel Xeon).", "optB88-vdW single points on 7 structures in the DFT code, with a search for lower electronic states (137 atoms): 1,915 s on 16 vCPUs (Intel Xeon).", "HSE06-D3(BJ) single points on 7 structures in the DFT code, with a search for lower electronic states (137 atoms): 12,898 s on 16 vCPUs (Intel Xeon).", "r²SCAN+rVV10 force constants by finite differences in the DFT code, 9 runs (120 to 137 atoms): 292 to 2,601 s each on 16 vCPUs (AMD EPYC, Intel Xeon).", "r²SCAN+rVV10 force constants by finite differences in the DFT code, 2 runs (2 to 17 atoms): 38 to 810 s each on 8 vCPUs (AMD EPYC, Intel Xeon).", "ωB97M-V single point of a molecule in the DFT code, with a search for lower electronic states (17 atoms): 24 s on one H200."]}